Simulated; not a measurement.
{"formula": "BaSn2F6", "space_group": "C2/c", "property": "infrared spectrum", "method": {"name": "r²SCAN, from the harmonic vibrations at Γ and the Born charges", "program": "dft", "known_error": "In our tests of r²SCAN on 200 measured infrared and Raman lines of 41 crystals, half of the frequencies were within 1.6% and nine in ten within 7%, soft ones worst, but no intensity was compared with a measurement."}, "notes": ["By symmetry, the optical modes are 13Ag + 14Bg, seen in Raman spectra alone; and 12Au + 12Bu, seen in infrared spectra alone.", "Only a few kinds of bond are examined in naming a mode's motion, so it may also stretch others.", "The lines are at their harmonic, transverse frequencies. Stability away from Γ wasn't calculated. Intensities are areas, averaged over directions and for a mole of the formula as it's written. A relative one has the largest as 100, and is null where symmetry forbids the line. Brackets give the direction of the field that is absorbed. Only the main shares of the kinetic energy are given.", "The values leave out spin–orbit coupling.", "The remaining notes are on the crystal's structure and ground state.", "The gap of a halide in r²SCAN is typically 25 to 35% too narrow, by our tests."], "structure": {"cell": {"a": 11.934, "b": 8.185, "c": 8.412, "beta": 126.37}, "sites": [["Ba", "4e", 0, 0.1396, 0.25], ["Sn", "8f", 0.1615, 0.4064, 0.7434], ["F", "8f", 0.0866, 0.3648, 0.1184], ["F", "8f", 0.14, 0.0066, 0.6082], ["F", "8f", 0.1941, 0.3821, 0.5268]], "relaxed_in": "r²SCAN", "starting_structure": "a calculated one from the Alexandria database"}, "values": {"infrared_active_lines": 24, "strongest_line_cm-1": 366, "its_intensity_km_per_mol": 475, "total_intensity_km_per_mol": 2538, "highest_polar_longitudinal_frequency_cm-1": 492, "lines": [{"frequency_cm-1": 29, "symmetry": "Bg", "relative_intensity": null, "raman_active": true, "kinetic_energy": "Ba 46%, Sn 44%"}, {"frequency_cm-1": 39, "symmetry": "Bu (⊥ b)", "relative_intensity": 12, "raman_active": false, "kinetic_energy": "Sn 58%, F 36%"}, {"frequency_cm-1": 49, "symmetry": "Ag", "relative_intensity": null, "raman_active": true, "kinetic_energy": "Sn 49%, F 47%", "motion": "shifts SnF₃ groups"}, {"frequency_cm-1": 54, "symmetry": "Au (∥ b)", "relative_intensity": 5, "raman_active": false, "kinetic_energy": "Sn 59%, F 24%, Ba 17%", "motion": "shifts SnF₃ groups"}, {"frequency_cm-1": 61, "symmetry": "Bg", "relative_intensity": null, "raman_active": true, "kinetic_energy": "Sn 56%, F 27%, Ba 17%", "motion": "shifts SnF₃ groups"}, {"frequency_cm-1": 68, "symmetry": "Ag", "relative_intensity": null, "raman_active": true, "kinetic_energy": "Sn 61%, Ba 31%", "motion": "shifts SnF₃ groups"}, {"frequency_cm-1": 76, "symmetry": "Au (∥ b)", "relative_intensity": 0, "raman_active": false, "kinetic_energy": "Sn 67%, F 33%", "motion": "shifts SnF₃ groups"}, {"frequency_cm-1": 78, "symmetry": "Bu (⊥ b)", "relative_intensity": 37, "raman_active": false, "kinetic_energy": "F 74%, Sn 18%"}, {"frequency_cm-1": 81, "symmetry": "Bg", "relative_intensity": null, "raman_active": true, "kinetic_energy": "F 40%, Ba 33%, Sn 27%"}, {"frequency_cm-1": 82, "symmetry": "Ag", "relative_intensity": null, "raman_active": true, "kinetic_energy": "Sn 72%, Ba 16%", "motion": "shifts SnF₃ groups"}, {"frequency_cm-1": 91, "symmetry": "Bg", "relative_intensity": null, "raman_active": true, "kinetic_energy": "Sn 46%, F 44%"}, {"frequency_cm-1": 95, "symmetry": "Bu (⊥ b)", "relative_intensity": 17, "raman_active": false, "kinetic_energy": "Ba 64%, Sn 20%, F 16%"}, {"frequency_cm-1": 102, "symmetry": "Ag", "relative_intensity": null, "raman_active": true, "kinetic_energy": "F 46%, Ba 30%, Sn 24%"}, {"frequency_cm-1": 105, "symmetry": "Au (∥ b)", "relative_intensity": 1, "raman_active": false, "kinetic_energy": "F 44%, Sn 41%", "motion": "turns SnF₃ groups"}, {"frequency_cm-1": 109, "symmetry": "Au (∥ b)", "relative_intensity": 2, "raman_active": false, "kinetic_energy": "F 82%", "motion": "turns SnF₃ groups"}, {"frequency_cm-1": 112, "symmetry": "Bu (⊥ b)", "relative_intensity": 1, "raman_active": false, "kinetic_energy": "F 45%, Sn 29%, Ba 27%"}, {"frequency_cm-1": 117, "symmetry": "Ag", "relative_intensity": null, "raman_active": true, "kinetic_energy": "F 86%", "motion": "turns SnF₃ groups"}, {"frequency_cm-1": 119, "symmetry": "Bg", "relative_intensity": null, "raman_active": true, "kinetic_energy": "F 63%, Sn 27%", "motion": "turns SnF₃ groups"}, {"frequency_cm-1": 120, "symmetry": "Bu (⊥ b)", "relative_intensity": 0, "raman_active": false, "kinetic_energy": "F 58%, Ba 29%"}, {"frequency_cm-1": 128, "symmetry": "Bg", "relative_intensity": null, "raman_active": true, "kinetic_energy": "F 46%, Ba 32%, Sn 22%"}, {"frequency_cm-1": 132, "symmetry": "Au (∥ b)", "relative_intensity": 8, "raman_active": false, "kinetic_energy": "F 67%, Ba 25%"}, {"frequency_cm-1": 135, "symmetry": "Ag", "relative_intensity": null, "raman_active": true, "kinetic_energy": "F 69%, Sn 16%"}, {"frequency_cm-1": 139, "symmetry": "Bg", "relative_intensity": null, "raman_active": true, "kinetic_energy": "Ba 44%, F 34%, Sn 21%"}, {"frequency_cm-1": 157, "symmetry": "Au (∥ b)", "relative_intensity": 19, "raman_active": false, "kinetic_energy": "F 92%", "motion": "turns SnF₃ groups"}, {"frequency_cm-1": 174, "symmetry": "Ag", "relative_intensity": null, "raman_active": true, "kinetic_energy": "F 88%", "motion": "turns SnF₃ groups"}, {"frequency_cm-1": 175, "symmetry": "Bu (⊥ b)", "relative_intensity": 0, "raman_active": false, "kinetic_energy": "F 97%", "motion": "turns SnF₃ groups"}, {"frequency_cm-1": 179, "symmetry": "Bu (⊥ b)", "relative_intensity": 34, "raman_active": false, "kinetic_energy": "F 85%"}, {"frequency_cm-1": 184, "symmetry": "Bg", "relative_intensity": null, "raman_active": true, "kinetic_energy": "F 93%", "motion": "turns SnF₃ groups"}, {"frequency_cm-1": 185, "symmetry": "Au (∥ b)", "relative_intensity": 14, "raman_active": false, "kinetic_energy": "F 84%, Sn 15%", "motion": "bends SnF₃ groups"}, {"frequency_cm-1": 206, "symmetry": "Ag", "relative_intensity": null, "raman_active": true, "kinetic_energy": "F 95%", "motion": "bends SnF₃ groups"}, {"frequency_cm-1": 219, "symmetry": "Bg", "relative_intensity": null, "raman_active": true, "kinetic_energy": "F 95%", "motion": "bends SnF₃ groups"}, {"frequency_cm-1": 233, "symmetry": "Ag", "relative_intensity": null, "raman_active": true, "kinetic_energy": "F 84%", "motion": "bends SnF₃ groups"}, {"frequency_cm-1": 241, "symmetry": "Bu (⊥ b)", "relative_intensity": 39, "raman_active": false, "kinetic_energy": "F 86%", "motion": "bends SnF₃ groups"}, {"frequency_cm-1": 247, "symmetry": "Bg", "relative_intensity": null, "raman_active": true, "kinetic_energy": "F 90%", "motion": "bends SnF₃ groups"}, {"frequency_cm-1": 248, "symmetry": "Bu (⊥ b)", "relative_intensity": 44, "raman_active": false, "kinetic_energy": "F 87%", "motion": "bends SnF₃ groups"}, {"frequency_cm-1": 248, "symmetry": "Au (∥ b)", "relative_intensity": 4, "raman_active": false, "kinetic_energy": "F 90%", "motion": "bends SnF₃ groups"}, {"frequency_cm-1": 256, "symmetry": "Ag", "relative_intensity": null, "raman_active": true, "kinetic_energy": "F 90%", "motion": "bends SnF₃ groups"}, {"frequency_cm-1": 274, "symmetry": "Bg", "relative_intensity": null, "raman_active": true, "kinetic_energy": "F 91%", "motion": "bends SnF₃ groups"}, {"frequency_cm-1": 283, "symmetry": "Au (∥ b)", "relative_intensity": 2, "raman_active": false, "kinetic_energy": "F 92%", "motion": "bends SnF₃ groups"}, {"frequency_cm-1": 351, "symmetry": "Bu (⊥ b)", "relative_intensity": 77, "raman_active": false, "kinetic_energy": "F 94%", "motion": "stretches Sn–F antisymmetrically"}, {"frequency_cm-1": 366, "symmetry": "Bu (⊥ b)", "relative_intensity": 100, "raman_active": false, "kinetic_energy": "F 90%", "motion": "stretches Sn–F antisymmetrically"}, {"frequency_cm-1": 370, "symmetry": "Au (∥ b)", "relative_intensity": 13, "raman_active": false, "kinetic_energy": "F 91%", "motion": "stretches Sn–F antisymmetrically"}, {"frequency_cm-1": 374, "symmetry": "Ag", "relative_intensity": null, "raman_active": true, "kinetic_energy": "F 94%", "motion": "stretches Sn–F antisymmetrically"}, {"frequency_cm-1": 387, "symmetry": "Au (∥ b)", "relative_intensity": 37, "raman_active": false, "kinetic_energy": "F 91%", "motion": "stretches Sn–F antisymmetrically"}, {"frequency_cm-1": 395, "symmetry": "Bg", "relative_intensity": null, "raman_active": true, "kinetic_energy": "F 88%", "motion": "stretches Sn–F antisymmetrically"}, {"frequency_cm-1": 396, "symmetry": "Ag", "relative_intensity": null, "raman_active": true, "kinetic_energy": "F 91%", "motion": "stretches Sn–F antisymmetrically"}, {"frequency_cm-1": 414, "symmetry": "Bg", "relative_intensity": null, "raman_active": true, "kinetic_energy": "F 89%", "motion": "stretches Sn–F antisymmetrically"}, {"frequency_cm-1": 430, "symmetry": "Bu (⊥ b)", "relative_intensity": 25, "raman_active": false, "kinetic_energy": "F 87%", "motion": "stretches Sn–F symmetrically"}, {"frequency_cm-1": 451, "symmetry": "Au (∥ b)", "relative_intensity": 42, "raman_active": false, "kinetic_energy": "F 87%", "motion": "stretches Sn–F symmetrically"}, {"frequency_cm-1": 452, "symmetry": "Bg", "relative_intensity": null, "raman_active": true, "kinetic_energy": "F 88%", "motion": "stretches Sn–F symmetrically"}, {"frequency_cm-1": 456, "symmetry": "Ag", "relative_intensity": null, "raman_active": true, "kinetic_energy": "F 90%", "motion": "stretches Sn–F symmetrically"}]}, "ground_state": {"method": "r²SCAN", "program": "dft", "energy_above_hull_meV_per_atom": 0, "magnetic_order": "none"}, "notes_on_the_results": {"notes": ["The Born charges, as means over directions and each element's atoms, are 2.80 for Ba, 2.65 for Sn and −1.35 for F. A line's dipole needn't follow from the mean Born charges, since their principal values run from −2.31 to −0.75 for F."]}, "run_times": {"this_property": ["r²SCAN DFPT Γ-point phonons, permittivity and Born charges with their ground state (18 atoms, 36 k-points, further k-points of its own for the field's response): 38 s on 16 vCPUs (AMD EPYC)."]}}